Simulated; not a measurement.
{"formula": "InGa7N8", "space_group": "Cm", "property": "refractive index and optical absorption", "method": {"name": "r²SCAN by independent particles, moved to HSE06's gap, without excitons, local fields, phonons or spin–orbit coupling", "program": "dft", "known_error": "In our tests on 54 crystals with direct gaps over 1.2 eV, it missed the refractive index measured below the gap by 3% on average, while Abbe numbers were about a quarter too high, and absorption near the edge was often only half the measured."}, "notes": ["The onsets share the error of HSE06's gap. In our tests on 150 semiconductors to which it gave 1 to 4 eV, HSE06 missed the measured gap by 0.3 eV on average, and was up to about 1 eV too narrow in ionic ones.", "The remaining notes are on the crystal's structure and ground state.", "The gap in r²SCAN is typically 20 to 30% too narrow, by our tests."], "values": {"refractive_index_at_long_wavelengths": 2.27, "electronic_permittivity": 5.16, "refractive_index_at_589_nm": 2.37, "refractive_index_at_589_nm_by_polarisation": {"along b": 2.36, "nearly perpendicular to the ab plane": 2.36, "at 3° from a": 2.39}, "birefringence_at_long_wavelengths": 0.027, "birefringence_at_589_nm": 0.03, "abbe_number": null, "onset_of_direct_absorption_at_1_per_μm_eV": 2.72, "onset_above_band_gap_eV": 0.03, "onset_of_direct_absorption_at_10_per_μm_eV": 3.77, "direct_absorption_at_589_nm_per_μm": 0, "efficiency_of_an_ideal_solar_cell_0.5_μm_thick_by_direct_absorption_percent": 8.3}, "structure": {"cell": {"a": 10.509, "b": 6.455, "c": 7.669, "beta": 133.15}, "sites": [["In", "2a", 0, 0, 0], ["Ga", "2a", 0.0865, 0, 0.6668], ["Ga", "2a", 0.501, 0, 0.0054], ["Ga", "2a", 0.578, 0, 0.6665], ["Ga", "4b", 0.2498, 0.2524, 0.5026], ["Ga", "4b", 0.3363, 0.2496, 0.1729], ["N", "2a", 0.2018, 0, 0.0009], ["N", "2a", 0.2747, 0, 0.6686], ["N", "2a", 0.69, 0, 0.0039], ["N", "2a", 0.7544, 0, 0.6489], ["N", "4b", 0.0246, 0.2636, 0.1807], ["N", "4b", 0.4376, 0.2522, 0.5038]], "relaxed_in": "r²SCAN", "starting_structure": "an ordered model of a disordered alloy, made by putting other elements into a structure from the Materials Project or the Crystallography Open Database and relaxing it with the learned potential PET-OMat"}, "ground_state": {"method": "r²SCAN", "program": "dft", "energy_above_hull_meV_per_atom": 30, "magnetic_order": "none"}, "notes_on_the_results": {"notes": ["Every transition is moved up by 0.82 eV, which makes the least direct gap 2.69 eV, as in HSE06. That is also its band gap.", "The transition across r²SCAN's least direct gap, at Γ, is allowed: its Kane energy 2|p|²/m is 6.41 eV, as a mean over polarisations. That is summed over the 2 transitions within about 0.03 eV of the lowest. Another strong transition lies only 0.07 eV higher, and isn't counted.", "The polarisations' onsets lie close together: their spread, from where one reaches 1 per μm to where all do, is 0.06 eV.", "Up to 10 eV, the mean ε₂, smoothed, has peaks of 6.8 at 7.6 eV and 7.0 at 9.1 eV.", "The mean index rises by 0.1089 from 656 to 486 nm, for an Abbe number of 12.6, which doesn't count, since the crystal absorbs at or near those wavelengths.", "Sunlight (AM1.5G) offers 4.1 mA/cm² above the band gap of 2.69 eV, of which a film 500 nm thick on a mirror, with no reflection at its front, absorbs 3.8. With only the radiative loss of a perfect absorber with that gap, a film's efficiency would be 8.3%."]}, "run_times": {"this_property": ["HSE06 single point with band energies (16 atoms, 45 k-points, bands at 2 k-points): 26 s on 16 vCPUs (AMD EPYC).", "r²SCAN single point with independent-particle optics, 2 runs (16 atoms, 100 k-points): 20 s (1 k-point for the optics, 23 empty bands) and 6.8 min (44 empty bands) on 4 vCPUs (AMD EPYC).", "Together these used 35 vCPU-minutes."]}}